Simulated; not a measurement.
{"formula": "Y4TeS3", "space_group": "P6_3/mmc", "property": "a calculation that gave no result", "of": {"calculation": "the Boltzmann equation for a metal", "settings": {"spin-orbit": true, "functional": "PBEsol"}}, "method": {"name": "An attempt at harmonic phonons and their coupling to the electrons by linear response in PBEsol, with spin–orbit coupling, and then at the Boltzmann equation", "program": "dft"}, "structure": {"cell": {"a": 3.978, "c": 26.832}, "sites": [["Y", "4e", 0, 0, 0.1724], ["Y", "4f", "1/3", "2/3", 0.0617], ["Te", "2c", "1/3", "2/3", 0.25], ["S", "2a", 0, 0, 0], ["S", "4f", "1/3", "2/3", 0.6169]], "relaxed_in": "r²SCAN", "starting_structure": "a calculated one from the Alexandria database"}, "ground_state": {"method": "r²SCAN", "program": "dft", "energy_above_hull_meV_per_atom": 9, "magnetic_order": "none"}, "notes_on_the_results": {"notes": ["No value is given. The calculation needed more memory than a run is given here. For the linear response, the crystal was first relaxed again in PBEsol, where its volume is 3.9% smaller. The second relaxation has no spin–orbit coupling."]}, "run_times": {"this_calculation": ["PBEsol single point, 2 runs (16 atoms): 14 s (338 k-points) and 16 s (36 k-points) on 4 vCPUs (Intel Xeon).", "PBEsol relaxation (16 atoms, 200 k-points, 5 steps): 9 s on 16 vCPUs (Intel Xeon).", "PBEsol+SOC DFPT electron–phonon coupling with its ground state, Boltzmann resistivity and Eliashberg equations, out of memory (16 atoms, 243 k-points, 9-point q-mesh): 4.3 h on 60 vCPUs (Intel Xeon).", "Together these used 259 vCPU-hours."]}}